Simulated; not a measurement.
{"material": "amorphous SiO₂/largely crystalline HfO₂ with an oxide layer of 75% Tc and 25% Zr", "family": "dipole layers between amorphous silica and largely crystalline hafnia", "design": {"dopant": "Tc", "codopant": "Zr", "share": 25}, "added_cations_1e14_per_cm2": {"Tc": 5.44, "Zr": 1.81}, "method": "Learned potentials made this structure. NEP89 quenched the two films, and PET-MAD relaxed them, and then, with every mass set to 25 u, melted the middle of the stack at 5000 K, held it at 3200 K for 4.5 ps, cooled it to 1400 K in 9 ps and then to 100 K, and relaxed it. r²SCAN at 500 eV (PAW, Γ point, dipole correction) then relaxed it for up to 12 steps, towards 0.12 eV/Å. Atoms tagged 0 stayed where the potentials put them, and those tagged 2 moved as one body. The undoped stacks' and crystalline oxides' values were calculated beforehand in the DFT code, with the same PAW files. A threshold shift is the vacuum step of a blank, which is the same stack with a layer of HfO₂, less this stack's. In trials with Tc alone, no chain of bonds joined the silica to the hafnia in 8 of 11 cells. The shift of such a cell is that of two separate faces with the oxide between them, and not of a bonded gate stack.", "check_against_measurements": "This method missed its check: for six elements, differences between mean shifts were 0.32 V off, where 0.25 was allowed and predicting no change gives 0.44. That supports a large change's direction, and not its size. The other quantities are unchecked. No measured shift was compared for Tc. No measured shift was compared for Zr.", "limits": "There is no silicon channel, gate metal or fixed charge, and the layer was put at the interface by hand. The potentials have no explicit long-range electrostatics. PET-MAD's energies favour large dipoles more than r²SCAN's do, so it probably exaggerates differences between layers. The slab's free faces can set its gap. The melt's height is fixed by an assumed volume for each oxide, which the added thickness mostly repeats.", "note": "This is one small glass. Its step scatters from glass to glass by 0.6 to 1.2 V, depending on the layer, so only the mean of many is a prediction. A state's shares are as the DFT code divides it among the atoms, and another division would give other shares.", "zero_of_the_shifts": "The blank only adds HfO₂ to HfO₂, which should shift nothing, yet its vacuum step lies 0.26 ± 0.05 V from that of the stack with no layer, for an unknown cause. So the zero of these shifts is unsure by about that much, and those from the blank were mostly more negative than the measured ones. This layer's mean shift is negative from the blank and positive from the stack with no layer, so the calculation doesn't show which way it moves a threshold.", "left_out_of_the_mean_because": "the gap was under 0.2 eV", "r2SCAN": {"vacuum_step_hafnia_less_silica_eV": -2.766, "slab_gap_eV": 0.024, "highest_filled_state_shares": {"O": 0.96, "Si": 0.04, "Hf": 0.0, "Zr": 0.0, "Tc": 0.0}, "lowest_empty_state_shares": {"O": 0.45, "Si": 0.0, "Hf": 0.04, "Zr": 0.0, "Tc": 0.51}, "threshold_shift_V": 1.222, "largest_force_left_eV_per_angstrom": 0.103, "dopants": {"Tc": {"effective_coordination_number": 4.04, "oxygen_bond_angstrom": 1.733, "share_of_its_oxygens_on_Si": 0.12, "share_of_its_oxygens_on_Hf": 0.38}, "Zr": {"effective_coordination_number": 5.26, "oxygen_bond_angstrom": 2.081, "share_of_its_oxygens_on_Si": 0.0, "share_of_its_oxygens_on_Hf": 0.8}}, "Si_O_Si_bridges": 47, "oxygens_on_one_Si": 3, "O_O_bonds": 0}, "structure_from_the_learned_potentials": {"cell_angstrom": [10.5, 10.5, 32.0], "elements": "O Si Si Si O O O Si O O O O O O O Si O O Si Si O O Si O O Si O O Si O Si O Si O Si O O O Si O O O O O Si Si O O O Si O O O O Si O O Si O O O O O Si O Si O Si Si Si O O O O O Hf O Hf O O Hf Hf Hf Hf Hf O O O Hf O O O O Hf O Hf O O O O O O O O O O O O O Hf O Hf Hf O Hf Hf O O O O Hf Hf O O O Hf O O Hf O Hf Hf Hf O O O Hf O O O O Hf O O Zr O O O O Tc O O O O O Tc O O Zr O O O O O O O Tc O O Tc O O Tc Tc O O O", "tags": "111010100110101011000100100011101000011111101111011010101000010100111010111121111111212121222221221212221222122122211111211122211122221122122121111111111111111111111111111111111", "positions_angstrom": [[7.217, 8.576, 11.658], [6.856, 9.735, 10.578], [0.08, 7.675, 12.594], [6.634, 8.382, 7.675], [6.742, 4.03, 14.234], [3.826, 2.789, 8.99], [7.982, 0.377, 10.781], [9.465, 2.589, 8.443], [0.504, 2.255, 7.979], [6.185, 3.697, 17.221], [10.142, 7.849, 11.038], [0.215, 10.23, 7.937], [5.46, 10.479, 10.853], [9.564, 5.928, 6.256], [2.938, 9.573, 10.662], [0.152, 10.073, 6.301], [0.363, 3.373, 12.318], [6.832, 4.451, 11.545], [8.408, 1.641, 6.006], [4.251, 2.934, 7.451], [5.741, 6.997, 7.677], [3.786, 9.788, 12.828], [5.97, 5.375, 7.598], [7.142, 5.053, 6.534], [5.46, 6.48, 10.78], [5.689, 0.572, 6.268], [8.088, 7.968, 7.132], [10.138, 7.206, 8.566], [0.393, 2.2, 11.023], [0.561, 6.143, 12.91], [6.747, 5.583, 10.388], [8.391, 1.663, 7.641], [3.266, 3.092, 10.514], [6.766, 9.087, 9.118], [2.854, 0.858, 6.314], [1.548, 0.157, 5.642], [4.211, 0.313, 5.598], [1.073, 0.892, 10.149], [9.641, 6.697, 10.02], [6.965, 7.674, 20.792], [3.812, 4.487, 11.272], [8.084, 10.329, 13.357], [1.682, 3.185, 10.409], [4.683, 4.481, 7.151], [7.808, 8.731, 13.165], [2.771, 8.709, 12.059], [8.895, 4.824, 12.989], [9.544, 2.554, 10.06], [3.076, 2.492, 6.389], [7.629, 3.869, 12.801], [10.213, 5.306, 10.618], [6.43, 4.784, 9.034], [8.026, 6.508, 10.077], [9.149, 4.119, 8.047], [4.299, 5.972, 11.797], [2.651, 0.53, 7.924], [3.177, 7.146, 11.82], [9.586, 7.378, 7.033], [9.504, 0.503, 5.608], [8.792, 3.213, 5.608], [6.974, 1.133, 5.418], [3.676, 1.754, 11.402], [6.045, 9.573, 6.763], [3.97, 0.158, 11.398], [5.433, 1.809, 7.305], [8.686, 4.574, 6.553], [10.153, 1.097, 12.112], [8.576, 0.907, 12.212], [10.34, 4.864, 12.192], [1.196, 0.878, 8.558], [7.838, 2.297, 12.674], [10.424, 8.464, 6.136], [8.443, 2.761, 22.805], [1.356, 7.544, 22.901], [2.033, 1.58, 19.72], [8.262, 1.487, 20.965], [10.155, 1.247, 24.767], [3.471, 4.034, 22.492], [4.876, 8.109, 23.014], [9.782, 7.799, 20.664], [6.589, 8.949, 22.402], [10.278, 3.853, 22.407], [10.332, 8.953, 22.418], [1.212, 1.056, 21.534], [6.655, 5.026, 26.156], [1.39, 2.583, 22.901], [4.907, 8.978, 26.52], [4.915, 2.633, 22.954], [4.907, 7.61, 25.05], [1.722, 4.653, 21.48], [3.151, 3.775, 24.57], [6.655, 6.494, 24.761], [10.159, 3.775, 24.573], [10.155, 5.024, 26.158], [3.153, 1.246, 24.764], [2.795, 5.944, 17.246], [4.902, 3.729, 26.52], [1.408, 8.974, 26.522], [4.671, 9.214, 20.782], [10.154, 6.494, 24.765], [3.899, 7.158, 18.267], [1.407, 3.728, 26.532], [1.404, 0.917, 26.582], [8.405, 0.921, 26.581], [3.211, 0.464, 21.664], [8.402, 6.172, 26.579], [6.662, 3.773, 24.572], [4.906, 0.919, 26.574], [1.342, 10.171, 23.003], [4.906, 2.36, 25.049], [6.663, 9.023, 24.567], [4.921, 7.271, 19.894], [1.404, 7.609, 25.047], [1.404, 6.171, 26.58], [8.406, 7.611, 25.048], [1.319, 6.759, 20.77], [1.263, 4.953, 16.045], [10.089, 5.684, 21.588], [9.014, 4.366, 16.324], [2.952, 9.93, 18.021], [10.155, 10.271, 26.153], [3.051, 8.959, 22.296], [1.528, 8.872, 20.791], [8.4, 5.72, 19.402], [3.157, 6.495, 24.765], [6.658, 10.275, 26.152], [10.157, 9.024, 24.566], [7.048, 0.271, 21.893], [6.504, 3.871, 22.464], [4.997, 5.184, 22.541], [1.404, 2.362, 25.056], [8.407, 2.364, 25.054], [3.154, 10.271, 26.152], [8.41, 3.729, 26.531], [0.455, 3.184, 18.04], [6.836, 3.014, 20.616], [3.154, 5.024, 26.156], [6.659, 1.246, 24.762], [7.982, 0.565, 19.132], [4.907, 6.171, 26.582], [8.409, 8.978, 26.523], [5.277, 3.581, 19.168], [3.154, 9.023, 24.565], [0.25, 10.025, 17.245], [1.969, 3.683, 19.516], [6.491, 6.446, 16.079], [3.297, 6.987, 21.077], [5.166, 1.976, 15.339], [1.469, 5.725, 19.026], [0.074, 3.727, 16.408], [7.76, 5.462, 22.135], [5.654, 5.435, 19.724], [4.547, 8.315, 15.465], [4.961, 6.02, 13.313], [5.922, 8.991, 18.62], [7.455, 9.65, 18.14], [1.718, 7.696, 16.655], [6.68, 7.996, 14.056], [3.813, 0.32, 19.7], [5.072, 1.544, 18.981], [0.197, 2.449, 15.338], [9.815, 0.177, 21.458], [9.257, 8.031, 13.459], [7.795, 1.928, 15.795], [7.318, 10.058, 16.525], [8.578, 8.413, 18.264], [6.485, 2.941, 15.664], [10.215, 2.654, 20.841], [3.41, 4.129, 18.142], [5.343, 6.931, 14.949], [1.343, 8.658, 12.829], [3.782, 3.418, 20.58], [1.764, 9.452, 16.799], [8.462, 6.509, 20.846], [4.037, 5.814, 15.693], [2.154, 10.146, 15.338], [8.424, 8.127, 22.908]]}, "structure_after_r2SCAN": {"cell_angstrom": [10.5, 10.5, 32.0], "elements": "O Si Si Si O O O Si O O O O O O O Si O O Si Si O O Si O O Si O O Si O Si O Si O Si O O O Si O O O O O Si Si O O O Si O O O O Si O O Si O O O O O Si O Si O Si Si Si O O O O O Hf O Hf O O Hf Hf Hf Hf Hf O O O Hf O O O O Hf O Hf O O O O O O O O O O O O O Hf O Hf Hf O Hf Hf O O O O Hf Hf O O O Hf O O Hf O Hf Hf Hf O O O Hf O O O O Hf O O Zr O O O O Tc O O O O O Tc O O Zr O O O O O O O Tc O O Tc O O Tc Tc O O O", "tags": "111010100110101011000100100011101000011111101111011010101000010100111010111121111111212121222221221212221222122122211111211122211122221122122121111111111111111111111111111111111", "positions_angstrom": [[7.198, 8.556, 11.672], [6.86, 9.713, 10.577], [0.071, 7.668, 12.587], [6.634, 8.382, 7.675], [6.725, 3.944, 14.174], [3.826, 2.789, 8.99], [8.018, 0.324, 10.768], [9.465, 2.589, 8.443], [0.504, 2.255, 7.979], [6.158, 3.493, 17.062], [10.133, 7.839, 11.038], [0.215, 10.23, 7.937], [5.476, 10.474, 10.878], [9.564, 5.928, 6.256], [2.939, 9.567, 10.651], [0.152, 10.073, 6.301], [0.434, 3.388, 12.291], [6.839, 4.481, 11.53], [8.408, 1.641, 6.006], [4.251, 2.934, 7.451], [5.741, 6.997, 7.677], [3.774, 9.779, 12.826], [5.97, 5.375, 7.598], [7.142, 5.053, 6.534], [5.436, 6.489, 10.736], [5.689, 0.572, 6.268], [8.088, 7.968, 7.132], [10.138, 7.206, 8.566], [0.389, 2.201, 11.012], [0.549, 6.135, 12.91], [6.739, 5.604, 10.367], [8.391, 1.663, 7.641], [3.292, 3.079, 10.51], [6.766, 9.087, 9.118], [2.854, 0.858, 6.314], [1.548, 0.157, 5.642], [4.211, 0.313, 5.598], [1.092, 0.904, 10.159], [9.629, 6.7, 10.007], [6.921, 7.374, 20.607], [3.807, 4.48, 11.269], [8.101, 10.313, 13.348], [1.696, 3.175, 10.399], [4.683, 4.481, 7.151], [7.807, 8.719, 13.166], [2.761, 8.708, 12.05], [8.918, 4.744, 12.993], [9.546, 2.561, 10.067], [3.076, 2.492, 6.389], [7.629, 3.832, 12.748], [10.192, 5.302, 10.611], [6.43, 4.784, 9.034], [8.016, 6.529, 10.07], [9.149, 4.119, 8.047], [4.295, 5.974, 11.764], [2.651, 0.53, 7.924], [3.173, 7.142, 11.839], [9.586, 7.378, 7.033], [9.504, 0.503, 5.608], [8.792, 3.213, 5.608], [6.974, 1.133, 5.418], [3.677, 1.74, 11.4], [6.045, 9.573, 6.763], [3.976, 0.14, 11.398], [5.433, 1.809, 7.305], [8.686, 4.574, 6.553], [10.161, 1.118, 12.119], [8.584, 0.88, 12.19], [10.342, 4.864, 12.175], [1.196, 0.878, 8.558], [7.812, 2.261, 12.604], [10.424, 8.464, 6.136], [8.387, 2.456, 22.602], [1.3, 7.267, 22.697], [2.004, 1.317, 19.518], [8.215, 1.201, 20.746], [10.095, 0.941, 24.557], [3.407, 3.725, 22.285], [4.826, 7.817, 22.799], [9.747, 7.499, 20.47], [6.527, 8.675, 22.194], [10.219, 3.544, 22.203], [10.276, 8.678, 22.222], [1.153, 0.748, 21.302], [6.595, 4.72, 25.945], [1.328, 2.284, 22.685], [4.846, 8.672, 26.31], [4.854, 2.323, 22.735], [4.847, 7.304, 24.839], [1.665, 4.371, 21.273], [3.091, 3.469, 24.36], [6.595, 6.187, 24.551], [10.098, 3.469, 24.362], [10.095, 4.718, 25.948], [3.093, 0.94, 24.554], [2.733, 5.727, 17.037], [4.842, 3.422, 26.31], [1.348, 8.668, 26.311], [4.672, 8.962, 20.581], [10.094, 6.188, 24.555], [3.807, 6.93, 18.104], [1.347, 3.422, 26.322], [1.344, 0.611, 26.372], [8.345, 0.615, 26.371], [3.152, 0.175, 21.473], [8.341, 5.866, 26.369], [6.602, 3.467, 24.362], [4.846, 0.613, 26.364], [1.279, 9.898, 22.81], [4.846, 2.054, 24.838], [6.602, 8.717, 24.356], [4.863, 7.012, 19.694], [1.344, 7.303, 24.837], [1.344, 5.865, 26.369], [8.346, 7.305, 24.837], [1.271, 6.488, 20.579], [1.165, 4.775, 15.864], [10.047, 5.418, 21.461], [8.924, 4.195, 16.275], [2.981, 9.68, 17.843], [10.095, 9.965, 25.942], [3.003, 8.681, 22.097], [1.47, 8.621, 20.594], [8.346, 5.417, 19.286], [3.097, 6.189, 24.555], [6.597, 9.968, 25.941], [10.097, 8.718, 24.355], [7.016, -0.007, 21.705], [6.438, 3.558, 22.264], [4.935, 4.869, 22.345], [1.344, 2.056, 24.846], [8.347, 2.058, 24.844], [3.094, 9.965, 25.941], [8.35, 3.423, 26.321], [0.43, 2.926, 17.828], [6.783, 2.731, 20.411], [3.094, 4.717, 25.946], [6.599, 0.939, 24.552], [7.946, 0.242, 18.93], [4.847, 5.865, 26.372], [8.348, 8.672, 26.312], [5.235, 3.337, 18.971], [3.094, 8.717, 24.354], [0.24, 9.848, 17.284], [1.934, 3.427, 19.296], [6.392, 6.366, 16.067], [3.242, 6.744, 20.888], [5.19, 1.781, 15.128], [1.404, 5.456, 18.847], [-0.017, 3.548, 16.242], [7.716, 5.152, 21.985], [5.584, 5.179, 19.554], [4.476, 8.257, 15.424], [5.029, 6.012, 13.248], [5.974, 8.638, 18.391], [7.482, 9.337, 17.895], [1.634, 7.521, 16.511], [6.683, 7.991, 14.085], [3.801, 0.09, 19.518], [5.05, 1.3, 18.762], [0.043, 2.317, 15.118], [9.756, -0.12, 21.248], [9.245, 8.0, 13.458], [7.814, 1.754, 15.661], [7.328, 9.814, 16.302], [8.649, 8.141, 17.98], [6.49, 2.744, 15.512], [10.138, 2.365, 20.63], [3.362, 3.903, 17.933], [5.323, 6.913, 14.891], [1.331, 8.654, 12.816], [3.733, 3.143, 20.367], [1.702, 9.269, 16.696], [8.414, 6.231, 20.72], [3.968, 5.736, 15.522], [1.994, 10.025, 15.244], [8.366, 7.799, 22.681]]}, "run_times": ["melt and quench of 2 cells with the learned potential PET-MAD, 64 runs (177 atoms): 2,389 to 5,946 s each on 4 vCPUs (AMD EPYC, Intel Xeon).", "r²SCAN relaxation, 128 runs (177 atoms): 175 to 1,146 s each on 16 vCPUs (AMD EPYC, Intel Xeon).", "HSE06 single point, 2 runs (177 atoms): 829 to 1,433 s each on 16 vCPUs (AMD EPYC, Intel Xeon)."]}